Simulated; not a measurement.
{"material": "Zr₂Cu on InP(001)", "family": "metallic compounds on III–V and II–VI semiconductors", "design": {"semiconductor": "InP", "face": "(001)", "contact": "Zr2Cu"}, "name": "Zr₂Cu on InP(001)", "semiconductor": "InP", "semiconductor_face": "(001)", "contact": "Zr2Cu", "contact_structure": "relaxed from COD 1524981", "contact_space_group": "I4/mmm", "spin": "none, so any magnetic order is left out", "terminating_element": null, "segregated_element": null, "method": "Periodic cells of alternating semiconductor and contact, each with two interfaces and its own orientation of the contact, which takes the strain. The learned potential PET-MAD chose each cell's endings and arrangement. Our DFT code then relaxed all but the semiconductor's middle in r²SCAN (PAW, 480 eV). A barrier joins r²SCAN's Fermi level to the bulk's HSE06 band edges through the electrostatic potential in that middle, with spin–orbit coupling in the valence edge. It and the interface energy are means of the cell's two interfaces. The interface energy is against the bulk semiconductor and the strained contact, whose strain energy is the learned potential's, at the chemical potentials given, and against the pure element for any added atoms. A relaxation has settled once its forces are under 0.12 eV/Å and the next step promises under 0.03 eV, or once they are under 0.35 eV/Å and two steps have gained under 0.03 eV.", "check_against_measurements": {"summary": "This method failed its comparison with measurements on such contacts. Against 47 published barriers of cleanly laid contacts on III–V crystals, nearly all pure metals and two on an antimony-covered face, it was 0.30 eV off (root mean square), and 0.19 eV too low on average. The difference between two contacts on one crystal was 0.22 eV off, which is worse than the 0.17 eV of predicting none, though the difference between two semiconductors under one metal did beat that. These compounds, the ordered alloys and interface energies are unchecked. So these values are this method's, and aren't known to be a real contact's.", "properties": {}}, "notes": ["every interface is clean and at 0 K; the search lets the outer 3 to 4 Å of each crystal mix, which for a reactive metal can take up most or all of the contact, as that may be only 11 Å thick", "the search is short and can miss the lowest arrangement, and the barriers have no image lowering or band bending", "the k-mesh is shifted to leave out the zone's centre, so states at a band's very edge aren't sampled; a negative barrier means that the Fermi level lies in the band, and its size is rough", "VASP supplied the band edges' small steps from the k-mesh to the true extrema, and the spin–orbit shift"], "caution": "Some of these results are doubtful; see the notes after them.", "electron_barrier_eV": 0.13, "hole_barrier_eV": 1.21, "hse06_band_gap_eV": 1.34, "interface_energy_J_per_m2": -1.43, "values_are": "means over the cells", "cells_without_a_result": 0, "barrier_standard_error_eV": 0.1, "barrier_standard_error_is": "from the 0.14 eV by which such a contact's cells usually scatter", "chemical_potentials_against_the_elements_eV": {"In": -0.38, "P": -0.38, "Zr": -0.1, "Cu": -0.2}, "cells": [{"contact_face": "(001)", "contact_strains_percent": [-3.3, -3.3], "area_angstrom2": 87.1, "formula": "Cu18In40P48Zr52", "electron_barrier_eV": 0.14, "hole_barrier_eV": 1.19, "interface_energy_J_per_m2": -1.7, "k_mesh": [4, 4, 1], "largest_force_eV_per_angstrom": 0.057, "relaxation_settled": true, "thickest_mixed_layer_angstrom": 3.7, "contact_atoms": 70, "contact_atoms_over_3.6_angstrom_from_the_semiconductors": 29, "structure_from_the_learned_potential": {"lattice_angstrom": [[4.174, 8.349, 0.0], [-8.349, 4.174, 0.0], [0.932, -2.96, 40.328]], "species": ["Zr", "Zr", "Zr", "Zr", "Zr", "Zr", "Zr", "Zr", "Zr", "P", "P", "P", "P", "Zr", "Zr", "Zr", "P", "Zr", "Zr", "Zr", "Zr", "P", "P", "In", "In", "In", "Zr", "In", "In", "P", "P", "P", "P", "P", "In", "In", "In", "In", "In", "P", "P", "P", "P", "P", "In", "In", "In", "In", "In", "P", "P", "P", "P", "P", "In", "In", "In", "In", "In", "P", "P", "P", "P", "P", "In", "In", "In", "In", "In", "P", "P", "P", "P", "P", "In", "In", "In", "In", "In", "P", "P", "P", "P", "P", "In", "In", "In", "In", "In", "P", "P", "P", "P", "P", "In", "In", "In", "Zr", "P", "In", "Zr", "In", "Zr", "P", "Zr", "Zr", "Zr", "Zr", "Zr", "P", "P", "P", "P", "Zr", "Zr", "Zr", "Zr", "Zr", "Zr", "Zr", "Zr", "Zr", "Cu", "Cu", "Cu", "Cu", "Cu", "Cu", "Cu", "Cu", "Cu", "Zr", "Zr", "Zr", "Zr", "Zr", "Zr", "Zr", "Zr", "Zr", "Zr", "Zr", "Zr", "Zr", "Zr", "Zr", "Zr", "Zr", "Zr", "Cu", "Cu", "Cu", "Cu", "Cu", "Cu", "Cu", "Cu", "Cu"], "cartesian_positions_angstrom": [[-4.433, 10.644, -15.935], [-7.272, 5.096, -15.92], [1.202, 7.91, -15.874], [-4.404, 3.629, -15.538], [-1.689, 2.365, -15.614], [-1.576, 9.22, -15.508], [-0.308, 5.104, -15.248], [-5.943, 7.871, -15.339], [-3.09, 6.516, -15.1], [3.264, 8.551, -14.294], [-5.454, 5.554, -14.103], [-3.792, 8.939, -14.05], [-0.402, 7.401, -13.883], [-2.624, 11.431, -13.385], [2.332, 6.406, -13.202], [0.859, 9.616, -13.132], [1.004, 4.319, -13.042], [0.321, 1.952, -12.86], [-3.366, 4.474, -12.731], [-5.039, 7.498, -12.2], [-2.054, 8.252, -12.1], [-5.81, 4.99, -11.811], [-4.06, 9.937, -11.484], [-0.874, 10.705, -10.77], [-1.919, 2.284, -10.527], [1.127, 6.435, -10.47], [-4.302, 12.209, -10.492], [-1.893, 5.99, -10.318], [-7.13, 6.463, -9.899], [-2.03, 8.415, -9.181], [-6.33, 4.055, -8.909], [2.115, 8.456, -8.857], [2.087, 4.42, -8.929], [-2.068, 4.094, -8.702], [-0.11, 8.376, -7.48], [-4.218, 4.192, -7.33], [-4.072, 8.36, -7.584], [-0.015, -0.071, -7.229], [0.058, 4.226, -7.288], [-4.192, 2.069, -5.924], [-4.182, 6.328, -5.965], [-4.17, 10.325, -5.903], [0.016, 2.078, -5.894], [0.007, 6.344, -5.91], [2.087, 6.262, -4.428], [-2.087, 2.087, -4.428], [-2.087, 6.262, -4.428], [-2.087, 10.436, -4.428], [-6.262, 6.262, -4.428], [2.087, 8.349, -2.952], [-2.087, 4.174, -2.952], [-2.087, 8.349, -2.952], [-6.262, 4.174, -2.952], [2.087, 4.174, -2.952], [-4.174, 8.349, -1.476], [0.0, 0.0, -1.476], [0.0, 4.174, -1.476], [0.0, 8.349, -1.476], [-4.174, 4.174, -1.476], [-4.174, 10.436, 0.0], [0.0, 2.087, 0.0], [0.0, 6.262, 0.0], [-4.174, 2.087, 0.0], [-4.174, 6.262, 0.0], [-2.087, 6.262, 1.476], [-2.087, 10.436, 1.476], [-6.262, 6.262, 1.476], [2.087, 6.262, 1.476], [-2.087, 2.087, 1.476], [-2.087, 8.349, 2.952], [-6.262, 4.174, 2.952], [2.087, 4.174, 2.952], [2.087, 8.349, 2.952], [-2.087, 4.174, 2.952], [0.0, 4.174, 4.428], [0.0, 8.349, 4.428], [-4.174, 4.174, 4.428], [-4.174, 8.349, 4.428], [0.0, 0.0, 4.428], [-0.107, 6.257, 5.916], [-4.139, 2.099, 5.945], [-4.094, 6.266, 5.913], [-4.163, 10.428, 5.896], [-0.006, 2.09, 5.917], [-6.207, 6.158, 7.269], [2.046, 6.269, 7.242], [-2.054, 2.158, 7.471], [-2.125, 6.278, 7.56], [-2.081, 10.354, 7.388], [2.085, 8.27, 8.774], [1.914, 4.097, 8.796], [-6.195, 4.159, 8.881], [-2.262, 8.427, 9.07], [-1.988, 4.204, 9.126], [-4.198, 11.751, 10.177], [0.001, 8.551, 10.261], [-4.294, 3.316, 10.615], [0.206, 4.81, 10.571], [-5.318, 8.229, 10.657], [-3.253, 6.07, 10.952], [-6.526, 5.928, 10.889], [-1.059, 2.26, 11.719], [-2.952, 9.096, 11.806], [1.29, 6.934, 12.245], [0.45, 9.624, 12.982], [3.84, 7.817, 13.027], [2.17, 4.465, 13.04], [-1.158, 6.317, 13.071], [-4.864, 4.839, 13.29], [-7.269, 6.078, 13.671], [-2.032, 10.736, 13.743], [-3.669, 7.476, 13.811], [-2.391, 3.711, 13.846], [1.324, 7.06, 15.004], [-1.407, 1.485, 15.208], [-1.496, 8.456, 15.252], [-4.209, 9.785, 15.253], [-0.062, 4.19, 15.238], [-4.236, 2.827, 15.63], [-7.016, 4.202, 15.629], [-2.819, 5.657, 15.662], [-5.619, 6.993, 15.661], [-0.5, 6.414, 17.051], [1.982, 5.17, 17.042], [-3.479, 7.909, 17.253], [-1.986, 3.456, 17.23], [0.496, 2.206, 17.21], [-4.932, 4.931, 17.36], [0.715, 8.885, 17.068], [3.208, 7.617, 17.06], [-2.261, 10.331, 17.258], [1.339, 7.013, 19.068], [-4.291, 9.833, 19.014], [-1.391, 8.363, 18.958], [-0.014, 4.296, 18.879], [-5.627, 7.058, 18.971], [-2.794, 5.643, 18.943], [-1.47, 1.374, 18.878], [-7.057, 4.218, 18.964], [-4.223, 2.789, 18.913], [-0.781, 6.239, 21.262], [1.983, 4.862, 21.214], [-3.524, 7.656, 21.177], [-2.126, 3.506, 21.079], [0.594, 2.164, 21.143], [-4.905, 4.899, 21.215], [0.677, 9.171, 21.227], [3.432, 7.801, 21.269], [-2.082, 10.511, 21.15], [-2.774, 5.306, 23.066], [-0.242, 4.068, 23.069], [-5.796, 6.807, 23.006], [-3.962, 2.945, 23.087], [-1.422, 1.676, 23.127], [-7.025, 4.457, 23.026], [-1.259, 8.321, 22.903], [1.283, 7.064, 22.854], [-4.23, 9.854, 22.69]]}, "structure_relaxed_in_r2scan": {"lattice_angstrom": [[4.174, 8.349, 0.0], [-8.349, 4.174, 0.0], [0.886, -2.968, 40.327]], "species": ["Zr", "Zr", "Zr", "Zr", "Zr", "Zr", "Zr", "Zr", "Zr", "P", "P", "P", "P", "Zr", "Zr", "Zr", "P", "Zr", "Zr", "Zr", "Zr", "P", "P", "In", "In", "In", "Zr", "In", "In", "P", "P", "P", "P", "P", "In", "In", "In", "In", "In", "P", "P", "P", "P", "P", "In", "In", "In", "In", "In", "P", "P", "P", "P", "P", "In", "In", "In", "In", "In", "P", "P", "P", "P", "P", "In", "In", "In", "In", "In", "P", "P", "P", "P", "P", "In", "In", "In", "In", "In", "P", "P", "P", "P", "P", "In", "In", "In", "In", "In", "P", "P", "P", "P", "P", "In", "In", "In", "Zr", "P", "In", "Zr", "In", "Zr", "P", "Zr", "Zr", "Zr", "Zr", "Zr", "P", "P", "P", "P", "Zr", "Zr", "Zr", "Zr", "Zr", "Zr", "Zr", "Zr", "Zr", "Cu", "Cu", "Cu", "Cu", "Cu", "Cu", "Cu", "Cu", "Cu", "Zr", "Zr", "Zr", "Zr", "Zr", "Zr", "Zr", "Zr", "Zr", "Zr", "Zr", "Zr", "Zr", "Zr", "Zr", "Zr", "Zr", "Zr", "Cu", "Cu", "Cu", "Cu", "Cu", "Cu", "Cu", "Cu", "Cu"], "cartesian_positions_angstrom": [[-4.354, 10.642, -15.936], [-7.189, 5.123, -15.907], [1.245, 7.878, -15.818], [-4.329, 3.613, -15.429], [-1.624, 2.338, -15.549], [-1.5, 9.224, -15.473], [-0.336, 5.069, -15.034], [-5.962, 7.902, -15.193], [-3.078, 6.536, -15.016], [3.371, 8.513, -14.287], [-5.447, 5.558, -14.012], [-3.736, 8.951, -14.015], [-0.381, 7.404, -13.868], [-2.546, 11.4, -13.358], [2.499, 6.359, -13.17], [0.924, 9.586, -13.05], [1.016, 4.383, -12.831], [0.33, 1.982, -12.833], [-3.357, 4.516, -12.624], [-5.024, 7.524, -12.074], [-1.981, 8.232, -12.03], [-5.845, 5.02, -11.783], [-3.967, 9.912, -11.423], [-0.85, 10.647, -10.698], [-1.898, 2.374, -10.554], [0.766, 7.038, -10.866], [-4.525, 12.233, -10.602], [-2.076, 6.072, -10.205], [-7.139, 6.324, -9.749], [-2.075, 8.476, -9.076], [-6.343, 3.924, -8.918], [2.067, 8.444, -8.836], [2.083, 4.403, -9.117], [-2.077, 4.111, -8.672], [-0.132, 8.376, -7.43], [-4.264, 4.194, -7.331], [-4.196, 8.369, -7.607], [-0.03, -0.124, -7.251], [0.124, 4.222, -7.374], [-4.192, 2.08, -5.897], [-4.185, 6.335, -5.953], [-4.186, 10.306, -5.878], [0.02, 2.075, -5.92], [0.013, 6.305, -5.911], [2.087, 6.262, -4.428], [-2.087, 2.087, -4.428], [-2.087, 6.262, -4.428], [-2.087, 10.436, -4.428], [-6.262, 6.262, -4.428], [2.087, 8.349, -2.952], [-2.087, 4.174, -2.952], [-2.087, 8.349, -2.952], [-6.262, 4.174, -2.952], [2.087, 4.174, -2.952], [-4.174, 8.349, -1.476], [0.0, 0.0, -1.476], [0.0, 4.174, -1.476], [0.0, 8.349, -1.476], [-4.174, 4.174, -1.476], [-4.174, 10.436, 0.0], [0.0, 2.087, 0.0], [0.0, 6.262, 0.0], [-4.174, 2.087, 0.0], [-4.174, 6.262, 0.0], [-2.087, 6.262, 1.476], [-2.087, 10.436, 1.476], [-6.262, 6.262, 1.476], [2.087, 6.262, 1.476], [-2.087, 2.087, 1.476], [-2.087, 8.349, 2.952], [-6.262, 4.174, 2.952], [2.087, 4.174, 2.952], [2.087, 8.349, 2.952], [-2.087, 4.174, 2.952], [0.0, 4.174, 4.428], [0.0, 8.349, 4.428], [-4.174, 4.174, 4.428], [-4.174, 8.349, 4.428], [0.0, 0.0, 4.428], [-0.09, 6.26, 5.889], [-4.167, 2.099, 5.932], [-4.131, 6.262, 5.907], [-4.16, 10.439, 5.878], [-0.033, 2.089, 5.921], [-6.245, 6.191, 7.297], [2.047, 6.325, 7.239], [-2.094, 2.135, 7.477], [-2.108, 6.283, 7.509], [-2.096, 10.352, 7.396], [1.966, 8.288, 8.807], [1.91, 4.178, 8.741], [-6.242, 4.156, 8.878], [-2.343, 8.4, 9.015], [-1.944, 4.214, 9.069], [-4.29, 11.805, 10.15], [-0.156, 8.335, 10.33], [-4.408, 3.224, 10.689], [0.193, 4.747, 10.562], [-5.356, 8.204, 10.627], [-3.104, 5.933, 10.845], [-6.481, 5.863, 10.93], [-1.019, 2.24, 11.746], [-2.964, 9.034, 11.78], [1.392, 6.951, 12.331], [0.504, 9.572, 12.967], [3.924, 7.803, 12.999], [2.219, 4.499, 13.055], [-1.112, 6.325, 13.011], [-4.824, 4.872, 13.267], [-7.226, 6.065, 13.665], [-1.995, 10.737, 13.704], [-3.634, 7.462, 13.793], [-2.37, 3.719, 13.834], [1.328, 7.053, 15.038], [-1.351, 1.487, 15.159], [-1.495, 8.481, 15.217], [-4.148, 9.782, 15.22], [-0.049, 4.154, 15.169], [-4.19, 2.814, 15.622], [-6.973, 4.186, 15.637], [-2.774, 5.674, 15.662], [-5.6, 7.023, 15.671], [-0.504, 6.406, 17.045], [1.992, 5.161, 17.024], [-3.451, 7.882, 17.247], [-1.986, 3.483, 17.229], [0.532, 2.2, 17.205], [-4.87, 4.915, 17.314], [0.72, 8.882, 17.068], [3.236, 7.61, 17.055], [-2.215, 10.321, 17.255], [1.342, 7.012, 19.107], [-4.284, 9.809, 19.024], [-1.385, 8.354, 19.004], [0.01, 4.31, 18.883], [-5.594, 7.029, 18.981], [-2.79, 5.645, 18.98], [-1.459, 1.37, 18.873], [-7.018, 4.209, 18.956], [-4.216, 2.803, 18.927], [-0.785, 6.236, 21.333], [1.986, 4.848, 21.257], [-3.535, 7.666, 21.228], [-2.106, 3.509, 21.108], [0.622, 2.154, 21.14], [-4.908, 4.884, 21.297], [0.688, 9.197, 21.266], [3.464, 7.812, 21.258], [-2.096, 10.501, 21.167], [-2.787, 5.272, 23.129], [-0.214, 4.0, 23.143], [-5.872, 6.782, 23.131], [-3.938, 2.913, 23.164], [-1.399, 1.623, 23.197], [-7.096, 4.497, 23.123], [-1.196, 8.35, 22.972], [1.369, 7.111, 22.904], [-4.268, 9.903, 22.746]]}}, {"contact_face": "(001)", "contact_strains_percent": [2.6, 2.6], "area_angstrom2": 87.1, "formula": "Cu16In40P46Zr46", "electron_barrier_eV": 0.11, "hole_barrier_eV": 1.22, "interface_energy_J_per_m2": -1.16, "rough_electron_barriers_at_the_semiconductors_upper_and_lower_faces_from_the_field_in_its_middle_eV": [-0.02, 0.25], "k_mesh": [4, 4, 1], "largest_force_eV_per_angstrom": 0.083, "relaxation_settled": true, "thickest_mixed_layer_angstrom": 2.3, "contact_atoms": 62, "contact_atoms_over_3.6_angstrom_from_the_semiconductors": 28, "structure_from_the_learned_potential": {"lattice_angstrom": [[4.174, 8.349, 0.0], [-8.349, 4.174, 0.0], [-1.474, -4.148, 38.139]], "species": ["Zr", "Zr", "Zr", "Zr", "Zr", "Zr", "Zr", "Zr", "Zr", "Zr", "Zr", "Zr", "Zr", "Zr", "Zr", "Zr", "P", "P", "P", "P", "P", "P", "In", "In", "In", "In", "In", "P", "P", "P", "P", "P", "In", "In", "In", "In", "In", "P", "P", "P", "P", "P", "In", "In", "In", "In", "In", "P", "P", "P", "P", "P", "In", "In", "In", "In", "In", "P", "P", "P", "P", "P", "In", "In", "In", "In", "In", "P", "P", "P", "P", "P", "In", "In", "In", "In", "In", "P", "P", "P", "P", "P", "In", "In", "In", "In", "In", "P", "P", "P", "P", "P", "In", "In", "In", "Zr", "Zr", "Zr", "Zr", "Zr", "In", "In", "P", "Zr", "P", "P", "P", "P", "Zr", "Zr", "Zr", "Zr", "Zr", "Zr", "Zr", "Zr", "Cu", "Cu", "Cu", "Cu", "Cu", "Cu", "Cu", "Cu", "Zr", "Zr", "Zr", "Zr", "Zr", "Zr", "Zr", "Zr", "Zr", "Zr", "Zr", "Zr", "Zr", "Zr", "Zr", "Zr", "Cu", "Cu", "Cu", "Cu", "Cu", "Cu", "Cu", "Cu"], "cartesian_positions_angstrom": [[-6.82, 5.94, -15.429], [-1.59, 11.222, -15.385], [0.527, 4.938, -15.319], [-3.693, 7.03, -15.293], [-2.665, 3.835, -15.285], [-0.498, 8.139, -15.283], [-4.666, 10.246, -15.248], [2.641, 9.138, -15.216], [-4.814, 4.927, -13.284], [-1.597, 5.98, -13.299], [-5.764, 8.025, -13.3], [-2.604, 9.162, -13.266], [-0.465, 2.836, -13.2], [1.599, 7.052, -13.194], [-7.683, 3.939, -13.076], [0.414, 10.192, -12.972], [-2.646, 3.941, -12.468], [-1.511, 0.791, -12.285], [-0.559, 8.011, -12.332], [-3.699, 7.014, -12.324], [0.511, 4.952, -12.341], [-4.655, 10.158, -12.288], [-6.436, 6.162, -10.69], [-1.582, 10.56, -10.524], [-1.919, 6.34, -10.285], [1.924, 6.236, -10.215], [-2.758, 2.052, -10.091], [-6.235, 4.23, -8.95], [-6.263, 8.192, -8.971], [-2.06, 8.495, -8.909], [-2.077, 4.198, -8.835], [2.083, 8.317, -8.734], [-0.048, 8.336, -7.306], [-4.19, 4.242, -7.374], [-4.172, 8.354, -7.454], [0.071, -0.021, -7.388], [0.035, 4.124, -7.395], [-4.18, 2.124, -5.913], [-4.173, 6.311, -5.91], [-4.172, 10.412, -5.928], [0.009, 2.059, -5.908], [-0.002, 6.215, -5.908], [2.087, 6.262, -4.428], [-2.087, 2.087, -4.428], [-2.087, 6.262, -4.428], [-2.087, 10.436, -4.428], [-6.262, 6.262, -4.428], [2.087, 8.349, -2.952], [-2.087, 4.174, -2.952], [-2.087, 8.349, -2.952], [-6.262, 4.174, -2.952], [2.087, 4.174, -2.952], [-4.174, 8.349, -1.476], [0.0, 0.0, -1.476], [0.0, 4.174, -1.476], [0.0, 8.349, -1.476], [-4.174, 4.174, -1.476], [-4.174, 10.436, 0.0], [0.0, 2.087, 0.0], [0.0, 6.262, 0.0], [-4.174, 2.087, 0.0], [-4.174, 6.262, 0.0], [-2.087, 6.262, 1.476], [-2.087, 10.436, 1.476], [-6.262, 6.262, 1.476], [2.087, 6.262, 1.476], [-2.087, 2.087, 1.476], [-2.087, 8.349, 2.952], [-6.262, 4.174, 2.952], [2.087, 4.174, 2.952], [2.087, 8.349, 2.952], [-2.087, 4.174, 2.952], [0.0, 4.174, 4.428], [0.0, 8.349, 4.428], [-4.174, 4.174, 4.428], [-4.174, 8.349, 4.428], [0.0, 0.0, 4.428], [0.029, 6.26, 5.957], [-4.207, 2.06, 5.97], [-4.19, 6.253, 5.873], [-4.175, 10.442, 5.909], [-0.005, 2.116, 5.902], [-6.266, 6.307, 7.348], [2.136, 6.333, 7.411], [-2.078, 2.061, 7.369], [-2.12, 6.214, 7.33], [-2.144, 10.379, 7.465], [-6.35, 4.226, 8.772], [-2.481, 8.178, 8.892], [-2.044, 4.141, 8.945], [-5.88, 8.41, 8.968], [2.604, 8.455, 9.032], [-0.138, 8.441, 9.819], [-4.327, 4.626, 10.25], [0.401, 3.49, 10.304], [1.949, 6.325, 10.654], [-4.227, 7.566, 10.896], [-7.918, 4.694, 10.827], [-2.291, 2.18, 10.925], [-1.508, 5.698, 11.165], [-3.882, 10.296, 12.085], [-0.95, 10.849, 12.048], [-6.257, 6.199, 12.308], [0.067, 8.018, 12.66], [0.873, 5.422, 12.826], [-1.369, 0.558, 12.755], [-2.668, 7.318, 13.002], [-2.12, 3.916, 12.921], [0.045, 2.839, 13.822], [-5.294, 8.18, 13.832], [-4.205, 5.195, 13.705], [-7.234, 4.164, 13.977], [2.332, 6.99, 14.402], [-3.063, 1.941, 14.301], [-2.063, 9.441, 14.435], [-1.064, 5.847, 14.481], [0.099, 8.091, 15.759], [1.213, 4.883, 15.914], [-4.162, 10.022, 15.974], [-3.329, 7.179, 15.666], [-2.011, 3.808, 15.988], [-0.986, 0.928, 15.888], [-6.083, 6.077, 15.789], [-5.075, 3.275, 15.673], [2.13, 7.09, 17.511], [-5.126, 8.092, 17.495], [-1.978, 9.103, 17.519], [-0.959, 6.05, 17.553], [0.087, 2.887, 17.364], [-7.233, 3.884, 17.294], [-4.019, 5.046, 17.361], [-3.135, 1.827, 17.486], [0.095, 8.138, 19.597], [1.112, 4.946, 19.547], [-4.075, 10.238, 19.526], [-3.052, 7.039, 19.606], [-2.018, 3.897, 19.549], [-0.927, 0.816, 19.526], [-6.198, 5.971, 19.493], [-5.15, 2.942, 19.525], [-1.953, 9.197, 21.169], [-0.891, 5.978, 21.151], [2.112, 7.055, 21.2], [-5.223, 8.082, 21.066], [-4.146, 4.941, 21.273], [-3.078, 1.85, 21.324], [0.13, 2.925, 21.278], [-7.174, 4.0, 21.312]]}, "structure_relaxed_in_r2scan": {"lattice_angstrom": [[4.174, 8.349, 0.0], [-8.349, 4.174, 0.0], [-1.432, -4.175, 38.204]], "species": ["Zr", "Zr", "Zr", "Zr", "Zr", "Zr", "Zr", "Zr", "Zr", "Zr", "Zr", "Zr", "Zr", "Zr", "Zr", "Zr", "P", "P", "P", "P", "P", "P", "In", "In", "In", "In", "In", "P", "P", "P", "P", "P", "In", "In", "In", "In", "In", "P", "P", "P", "P", "P", "In", "In", "In", "In", "In", "P", "P", "P", "P", "P", "In", "In", "In", "In", "In", "P", "P", "P", "P", "P", "In", "In", "In", "In", "In", "P", "P", "P", "P", "P", "In", "In", "In", "In", "In", "P", "P", "P", "P", "P", "In", "In", "In", "In", "In", "P", "P", "P", "P", "P", "In", "In", "In", "Zr", "Zr", "Zr", "Zr", "Zr", "In", "In", "P", "Zr", "P", "P", "P", "P", "Zr", "Zr", "Zr", "Zr", "Zr", "Zr", "Zr", "Zr", "Cu", "Cu", "Cu", "Cu", "Cu", "Cu", "Cu", "Cu", "Zr", "Zr", "Zr", "Zr", "Zr", "Zr", "Zr", "Zr", "Zr", "Zr", "Zr", "Zr", "Zr", "Zr", "Zr", "Zr", "Cu", "Cu", "Cu", "Cu", "Cu", "Cu", "Cu", "Cu"], "cartesian_positions_angstrom": [[-6.896, 5.974, -15.412], [-1.625, 11.232, -15.39], [0.481, 4.904, -15.35], [-3.738, 7.084, -15.28], [-2.668, 3.823, -15.264], [-0.536, 8.212, -15.27], [-4.664, 10.281, -15.229], [2.633, 9.208, -15.176], [-4.882, 4.934, -13.315], [-1.617, 6.018, -13.377], [-5.818, 8.051, -13.278], [-2.63, 9.2, -13.179], [-0.451, 2.891, -13.097], [1.551, 7.08, -13.301], [-7.655, 3.99, -13.027], [0.356, 10.221, -12.961], [-2.693, 3.992, -12.495], [-1.537, 0.807, -12.297], [-0.572, 7.997, -12.279], [-3.752, 7.0, -12.25], [0.473, 5.063, -12.171], [-4.708, 10.214, -12.256], [-6.368, 6.181, -10.649], [-1.538, 10.575, -10.506], [-1.962, 6.39, -10.297], [1.963, 6.139, -10.203], [-2.756, 2.026, -10.107], [-6.228, 4.224, -8.94], [-6.236, 8.15, -8.905], [-2.05, 8.512, -8.885], [-2.058, 4.2, -8.883], [2.07, 8.264, -8.776], [-0.032, 8.317, -7.315], [-4.161, 4.236, -7.394], [-4.139, 8.347, -7.425], [0.052, -0.034, -7.408], [0.021, 4.114, -7.397], [-4.173, 2.115, -5.912], [-4.166, 6.292, -5.895], [-4.172, 10.417, -5.912], [0.004, 2.046, -5.906], [-0.001, 6.205, -5.894], [2.087, 6.262, -4.428], [-2.087, 2.087, -4.428], [-2.087, 6.262, -4.428], [-2.087, 10.436, -4.428], [-6.262, 6.262, -4.428], [2.087, 8.349, -2.952], [-2.087, 4.174, -2.952], [-2.087, 8.349, -2.952], [-6.262, 4.174, -2.952], [2.087, 4.174, -2.952], [-4.174, 8.349, -1.476], [0.0, 0.0, -1.476], [0.0, 4.174, -1.476], [0.0, 8.349, -1.476], [-4.174, 4.174, -1.476], [-4.174, 10.436, 0.0], [0.0, 2.087, 0.0], [0.0, 6.262, 0.0], [-4.174, 2.087, 0.0], [-4.174, 6.262, 0.0], [-2.087, 6.262, 1.476], [-2.087, 10.436, 1.476], [-6.262, 6.262, 1.476], [2.087, 6.262, 1.476], [-2.087, 2.087, 1.476], [-2.087, 8.349, 2.952], [-6.262, 4.174, 2.952], [2.087, 4.174, 2.952], [2.087, 8.349, 2.952], [-2.087, 4.174, 2.952], [0.0, 4.174, 4.428], [0.0, 8.349, 4.428], [-4.174, 4.174, 4.428], [-4.174, 8.349, 4.428], [0.0, 0.0, 4.428], [0.002, 6.26, 5.931], [-4.212, 2.065, 5.945], [-4.207, 6.253, 5.861], [-4.256, 10.445, 5.924], [-0.015, 2.119, 5.892], [-6.276, 6.332, 7.356], [2.031, 6.371, 7.501], [-2.096, 2.075, 7.376], [-2.138, 6.218, 7.326], [-2.176, 10.378, 7.414], [-6.224, 4.212, 8.741], [-2.419, 8.218, 8.856], [-1.94, 4.157, 8.956], [-5.901, 8.396, 8.999], [2.75, 8.534, 9.018], [-0.07, 8.27, 9.733], [-4.242, 4.652, 10.255], [0.416, 3.491, 10.363], [2.072, 6.452, 10.728], [-4.174, 7.648, 10.835], [-7.823, 4.668, 10.748], [-2.32, 2.065, 10.849], [-1.509, 5.666, 11.228], [-3.766, 10.318, 12.103], [-0.913, 10.898, 12.099], [-6.22, 6.215, 12.306], [0.053, 8.039, 12.598], [0.871, 5.422, 12.785], [-1.366, 0.388, 12.59], [-2.644, 7.359, 13.009], [-2.198, 3.842, 12.905], [0.024, 2.864, 13.718], [-5.262, 8.218, 13.803], [-4.194, 5.242, 13.669], [-7.262, 4.207, 13.986], [2.328, 6.996, 14.4], [-2.999, 1.813, 14.246], [-2.029, 9.475, 14.474], [-1.061, 5.818, 14.45], [0.086, 8.005, 15.706], [1.283, 4.95, 15.939], [-4.225, 9.932, 15.973], [-3.35, 7.217, 15.654], [-2.117, 3.786, 15.9], [-1.002, 0.898, 15.93], [-6.018, 6.071, 15.788], [-4.951, 3.346, 15.579], [2.132, 7.088, 17.568], [-5.139, 8.076, 17.533], [-1.992, 9.061, 17.528], [-0.952, 6.028, 17.555], [0.06, 2.896, 17.286], [-7.19, 3.851, 17.275], [-4.006, 5.047, 17.39], [-3.182, 1.816, 17.453], [0.092, 8.166, 19.65], [1.081, 4.893, 19.563], [-4.054, 10.235, 19.561], [-3.044, 7.026, 19.646], [-2.022, 3.866, 19.55], [-0.923, 0.83, 19.504], [-6.234, 5.951, 19.478], [-5.149, 2.917, 19.54], [-1.942, 9.203, 21.29], [-0.842, 5.958, 21.187], [2.117, 7.015, 21.108], [-5.248, 8.063, 21.072], [-4.189, 4.918, 21.252], [-3.08, 1.877, 21.431], [0.156, 2.914, 21.428], [-7.135, 4.032, 21.368]]}}], "notes_on_the_results": {"notes": ["in cells 1 and 2 the two interfaces together are rich in the semiconductor's anions, as the search could choose among a face's endings and add atoms; a real contact with fewer to draw on could have another barrier", "the chemical potentials given are in the middle of the range that the two crystals allow; the search could add or remove atoms at those, as if from a reservoir, and the interface energy includes what that gained; had the two crystals been their only source, with pure elements left over, the same cells would give about −1.0 J/m², or less if those elements reacted in turn", "at electron barriers under 0.09 eV the Fermi level is inside r²SCAN's own conduction band, whose electrons may hold the barrier up", "in all of its cells the two crystals have mixed, so the interface isn't abrupt: the barrier there is that of the mixed layer found, and not of the contact's own crystal and face, and the interface energy includes the heat of that reaction, as far as this thin cell and short search let it go"]}, "run_times": ["structure search with the learned potential PET-MAD, 3 runs (93 to 158 atoms): 500 to 1,047 s each on 16 vCPUs (AMD EPYC).", "r²SCAN relaxation in our DFT code, 2 runs (148 to 158 atoms): 192 to 201 s each on 16 vCPUs (AMD EPYC).", "r²SCAN single point in our DFT code (158 atoms): 432 s on 60 vCPUs (AMD EPYC).", "r²SCAN single point in our DFT code (148 atoms): 296 s on 60 vCPUs (AMD EPYC)."]}